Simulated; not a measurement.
{"formula": "YScWO6", "space_group": "P-31c", "property": "Seebeck coefficient against doping and temperature", "of": {"carriers": "electrons"}, "method": {"name": "Boltzmann equation at a constant relaxation time, on HSE06's bands with spin–orbit coupling, as our own script fitted them to its levels and r²SCAN's", "program": "The DFT code and BoltzTraP2 26.3.1", "known_error": "In our only tests with gaps over 1 eV in r²SCAN, on three oxides and TiCoSb, whose gaps reach 2.2 eV, it fell short of all 14 measured coefficients, typically by a third. Our checks add no k-points between the lines that a note describes, so a value can occasionally be off by several times what they show, above all where many bands cross near an edge, as in a supercell."}, "notes": ["Each mass is that of one parabolic band with as many electrons and the same conductivity or Seebeck coefficient.", "The values without an axis are for grains of all orientations side by side.", "While one sign of carrier conducts, the coefficient depends on how the relaxation time changes with energy, and not on its length. The second set of values has scattering in proportion to the density of states, which in doped crystals missed measurements by more, nearly always falling short, and sometimes had the wrong sign.", "Doping only moves the Fermi level in the static crystal's bands, which is crude at 10²¹ per cm³. Phonon drag and polarons are left out, and whether the crystal can be so doped or so heated isn't calculated.", "The remaining notes are on the crystal's structure and ground state.", "In a wide-gap oxide of Ti, V, Nb, Ta, Mo or W, the gap in r²SCAN is typically 0 to 15% below the measured edge of absorption, by our tests.", "With spin–orbit coupling a gap in r²SCAN is usually too narrow, so it needn't be nearer the real one than the gap without."], "caution": "Some of these results are doubtful; see the notes after them.", "values": {"net_doping_per_cm3": [1e+18, 1e+19, 1e+20, 1e+21], "seebeck_coefficient_microvolt_per_K": {"300 K": [-682, -485, -298, -144], "600 K": [-786, -588, -390, -197], "900 K": [-822, -624, -426, -228]}, "seebeck_coefficient_with_scattering_by_density_of_states_microvolt_per_K": {"300 K": [-550, -352, -164, -29], "600 K": [-694, -496, -300, -124], "900 K": [-760, -562, -365, -175]}, "seebeck_coefficient_by_axis_microvolt_per_K": {"a": {"300 K": [-688, -491, -304, -149], "600 K": [-788, -590, -392, -198], "900 K": [-821, -623, -424, -226]}, "c": {"300 K": [-674, -477, -290, -136], "600 K": [-783, -585, -387, -196], "900 K": [-824, -625, -427, -231]}}, "conductivity_over_relaxation_time_1e18_per_ohm_m_s": {"300 K": [0.0076, 0.076, 0.71, 5.2], "600 K": [0.0039, 0.039, 0.38, 3.4], "900 K": [0.0027, 0.027, 0.27, 2.5]}, "conductivity_over_relaxation_time_by_axis_1e18_per_ohm_m_s": {"a": {"300 K": [0.0067, 0.067, 0.63, 4.7], "600 K": [0.0036, 0.036, 0.35, 3.1], "900 K": [0.0025, 0.025, 0.25, 2.3]}, "c": {"300 K": [0.0095, 0.094, 0.88, 6.1], "600 K": [0.0046, 0.046, 0.45, 3.9], "900 K": [0.0032, 0.032, 0.32, 2.9]}}, "fermi_level_above_the_conduction_band_bottom_eV": {"300 K": [-0.13, -0.07, -0.01, 0.06], "600 K": [-0.35, -0.23, -0.11, 0.01], "900 K": [-0.59, -0.41, -0.23, -0.05]}, "conductivity_mass_in_electron_masses": {"300 K": [3.7, 3.7, 4.0, 5.4], "600 K": [7.2, 7.2, 7.3, 8.4], "900 K": [10, 10, 10, 11]}, "seebeck_mass_in_electron_masses": {"300 K": [4.3, 4.3, 4.7, 5.7], "600 K": [4.8, 4.8, 4.8, 4.7], "900 K": [4.2, 4.2, 4.2, 4.1]}, "highest_power_factor_over_relaxation_time_1e10_W_per_m_K2_s": {"300 K": 11, "600 K": 13, "900 K": 13}, "doping_at_that_power_factor_per_cm3": {"300 K": 8e+20, "600 K": 1e+21, "900 K": 1e+21}, "seebeck_coefficient_at_that_power_factor_microvolt_per_K": {"300 K": -161, "600 K": -197, "900 K": -228}, "gap_of_these_bands_eV": 4.72}, "structure": {"cell": {"a": 5.259, "c": 9.581}, "sites": [["Y", "2b", 0, 0, 0], ["Sc", "2c", "1/3", "2/3", 0.25], ["W", "2d", "2/3", "1/3", 0.25], ["O", "12i", 0.0248, 0.3685, 0.6385]], "relaxed_in": "r²SCAN", "starting_structure": "a calculated one from the Alexandria database"}, "ground_state": {"method": "r²SCAN", "program": "dft", "energy_above_hull_meV_per_atom": 33, "magnetic_order": "none"}, "notes_on_the_results": {"notes": ["The bands are r²SCAN's, corrected by a fit to HSE06's own levels at 38 k-points. Near the edges the fit misses a point that is left out of it by about 2 meV, on average.", "The bands have a gap of 4.72 eV, against a gap of 3.65 eV in r²SCAN with spin–orbit coupling.", "Within 0.3 eV of their bottom, the conduction bands have minima at Γ (one valley), at M (3 valleys, 0.05 eV higher), at Γ (one valley, 0.13 eV higher) and at L (3 valleys, 0.22 eV higher). Valleys with a barrier of under 15 meV between them count as one. Where two bands cross, the interpolation can make the crossing look like a valley.", "The sums count the calculated bands' states within 1.2 eV of the band edges, with BoltzTraP2's limit on the Fermi function's argument (fd._FD_XMAX) set to 60. For the second set, our script finds the mean squared velocity at each energy in bins of 0.005 meV, on up to eight randomly shifted k-meshes.", "BoltzTraP2 interpolated the bands from 287 k-points that symmetry leaves distinct, and misses further points near the edges by about 1 meV. The crystal's lattice planes lie up to 9.6 Å apart, so each k-point near a band edge was put on a line of 16 across the zone, at right angles to those planes. As a check, the sums were repeated with lines of half as many, and with a Fourier series that is smoother from one line to the next, each time with other random shifts. That changes the given tables of Seebeck coefficients and conductivities by 2% or less, with a coefficient's size taken as at least 86 μV/K and at most 500.", "The highest power factor is sought among the dopings of 10¹⁷ to 10²¹ per cm³ that give the coefficient the carriers' own sign, and leave the Fermi level within 0.5 eV of the gap. At 600 and 900 K it is still rising at one of those limits."]}, "run_times": {"this_property": ["r²SCAN+SOC single point with band energies, 4 runs (18 atoms, 48 k-points): from 8 s (bands at 8 k-points) to 31 s (bands at 99 k-points) on 16 vCPUs, summing to 79 s.", "Gaussian-process model of a hybrid's correction to the bands, 3 runs: 1 to 2 s each on 4 vCPUs (AMD EPYC), summing to 4 s.", "HSE06+SOC single point with band energies, 4 runs (18 atoms, 32 k-points, light settings): from 98 s to 3.7 min (both of those: bands at 6 k-points) on 32 vCPUs (Intel Xeon), summing to 11 min.", "r²SCAN+SOC single point with band energies, 2 runs (18 atoms, 48 k-points, bands at 97 k-points): 61 to 72 s each on 16 vCPUs (Intel Xeon).", "BoltzTraP2, band interpolation and Boltzmann transport, 3 runs (18 atoms, 19 bands): from 31 s (147 irreducible k-points) to 39 s (287 irreducible k-points) on 4 vCPUs (AMD EPYC), summing to 1.8 min.", "BoltzTraP2, band interpolation and search for valleys (18 atoms, 19 bands, 99 irreducible k-points): 2 s on 4 vCPUs (AMD EPYC).", "Together these used 6.7 vCPU-hours."]}}